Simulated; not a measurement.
{"series": "A molecule breaks one of a surface atom's bonds (the etchant: HF; the proton's relay: none; the surface: amorphous SiO₂ with 1.4 free OH per nm²; the site: 1; the atom's end groups at first: F; the kind of bond: one to the solid; the earlier steps' gas: HF)", "what_changes": "the number of earlier steps on that atom", "about": "These values are gathered from the members' own records, and the series may have further members that aren't given here. A pair of members is compared in the methods that have both. The methods disagree on it if two put it in opposite orders, each by more than any stated margin, and it's otherwise too close to tell if one is within that margin. Signs are counted likewise. A percentage is null where the mean size is within the margin. Agreement between methods doesn't show that they're right.", "quantities": [{"quantity": "the barrier from the lowest earlier minimum on the surface to the saddle, in eV", "methods_and_checks": ["Plane-wave PAW DFT on slabs in VASP 6.6.1, with no zero-point terms. A learned potential proposed the structures, r²SCAN+rVV10 converged them, and any other method is a single point on those. Where 17 saddles from the same search were set against experiments, mostly for small molecules on silicon and metals, r²SCAN+rVV10's energy from the gas was off by 0.38 eV on average (70% of their mean size), and too low in 16. Against seven measured activation energies of eliminations from silanes, halodisilanes and germanes in the gas, r²SCAN+rVV10 with zero-point terms was off by 0.18 eV on average (8%), and missed our mark on the changes between like reactions (0.28 eV off, or about 100% of their mean size). On those molecules ωB97M-V (7%) and CCSD(T) (5%) met our marks. The highest step of one atom's removal didn't predict the measured activation energies of eight whole etches of Si and SiO₂, and missed our mark. Three of those, all by halogens or their atoms, had a stage for which no path to a stable product was found, and the other five were off by 0.8 eV on average (about 80%). These checks, and any counts of repeated searches, are from calculations in our DFT code, another code. The quickest 26 of 28 steps that were searched afresh in both codes had the same sort of outcome, though in one a search found only a part of the path. Their r²SCAN+rVV10 barriers and other energies differed by a mean 0.018 eV (under 2%), and by at most 0.05 eV but for two reaction energies (0.13 and 0.28 eV), whose searches probably found different products. The other 2 weren't compared. RPBE has no dispersion term, so can put a state that dispersion binds, as it does a large adsorbed molecule, far too high. The methods' agreement is therefore also counted without it. A value “on a cluster” is a hybrid's on the slab, corrected to the named method on a cluster that is cut from it, and so isn't independent of that hybrid's."], "agreement": {"margin": 0.03, "all methods but CCSD(T) on a cluster and RPBE and ωB97M-V on a cluster": {"on_each_pair's_order": {"agree": 3, "disagree": 0}}, "all methods": {"on_each_pair's_order": {"agree": 2, "disagree": 0, "too_close_to_tell": 1}}, "HSE06-D3(BJ) against r²SCAN+rVV10": {"on_each_pair's_order": {"agree": 3, "disagree": 0}, "mean_difference": 0.0667, "mean_absolute_difference_as_percent_of_the_mean_size": 7.0}, "rev-vdW-DF2 against r²SCAN+rVV10": {"on_each_pair's_order": {"agree": 3, "disagree": 0}, "mean_difference": -0.0267, "mean_absolute_difference_as_percent_of_the_mean_size": 3.5}, "RPBE against r²SCAN+rVV10": {"on_each_pair's_order": {"agree": 2, "disagree": 0, "too_close_to_tell": 1}, "mean_difference": 0.11, "mean_absolute_difference_as_percent_of_the_mean_size": 14.3}, "ωB97M-V on a cluster against r²SCAN+rVV10": {"on_each_pair's_order": {"agree": 1, "disagree": 0}, "mean_difference": 0.09, "mean_absolute_difference_as_percent_of_the_mean_size": 10.3}}}, {"quantity": "the largest rise on the whole way from the reactants to the products, any desorption included, in eV", "methods_and_checks": ["Plane-wave PAW DFT on slabs in VASP 6.6.1, with no zero-point terms. A learned potential proposed the structures, r²SCAN+rVV10 converged them, and any other method is a single point on those. Where 17 saddles from the same search were set against experiments, mostly for small molecules on silicon and metals, r²SCAN+rVV10's energy from the gas was off by 0.38 eV on average (70% of their mean size), and too low in 16. Against seven measured activation energies of eliminations from silanes, halodisilanes and germanes in the gas, r²SCAN+rVV10 with zero-point terms was off by 0.18 eV on average (8%), and missed our mark on the changes between like reactions (0.28 eV off, or about 100% of their mean size). On those molecules ωB97M-V (7%) and CCSD(T) (5%) met our marks. The highest step of one atom's removal didn't predict the measured activation energies of eight whole etches of Si and SiO₂, and missed our mark. Three of those, all by halogens or their atoms, had a stage for which no path to a stable product was found, and the other five were off by 0.8 eV on average (about 80%). These checks, and any counts of repeated searches, are from calculations in our DFT code, another code. The quickest 26 of 28 steps that were searched afresh in both codes had the same sort of outcome, though in one a search found only a part of the path. Their r²SCAN+rVV10 barriers and other energies differed by a mean 0.018 eV (under 2%), and by at most 0.05 eV but for two reaction energies (0.13 and 0.28 eV), whose searches probably found different products. The other 2 weren't compared. RPBE has no dispersion term, so can put a state that dispersion binds, as it does a large adsorbed molecule, far too high. The methods' agreement is therefore also counted without it. A value “on a cluster” is a hybrid's on the slab, corrected to the named method on a cluster that is cut from it, and so isn't independent of that hybrid's."], "agreement": {"margin": 0.03, "all methods but CCSD(T) on a cluster and RPBE and ωB97M-V on a cluster": {"on_each_pair's_order": {"agree": 3, "disagree": 0}}, "all methods": {"on_each_pair's_order": {"agree": 2, "disagree": 1}}, "HSE06-D3(BJ) against r²SCAN+rVV10": {"on_each_pair's_order": {"agree": 3, "disagree": 0}, "mean_difference": 0.0667, "mean_absolute_difference_as_percent_of_the_mean_size": 7.0}, "rev-vdW-DF2 against r²SCAN+rVV10": {"on_each_pair's_order": {"agree": 3, "disagree": 0}, "mean_difference": -0.0267, "mean_absolute_difference_as_percent_of_the_mean_size": 3.5}, "RPBE against r²SCAN+rVV10": {"on_each_pair's_order": {"agree": 2, "disagree": 1}, "mean_difference": 0.123, "mean_absolute_difference_as_percent_of_the_mean_size": 15.7}, "ωB97M-V on a cluster against r²SCAN+rVV10": {"on_each_pair's_order": {"agree": 1, "disagree": 0}, "mean_difference": 0.09, "mean_absolute_difference_as_percent_of_the_mean_size": 10.3}}}, {"quantity": "the saddle's energy from the gas, in eV", "methods_and_checks": ["Plane-wave PAW DFT on slabs in VASP 6.6.1, with no zero-point terms. A learned potential proposed the structures, r²SCAN+rVV10 converged them, and any other method is a single point on those. Where 17 saddles from the same search were set against experiments, mostly for small molecules on silicon and metals, r²SCAN+rVV10's energy from the gas was off by 0.38 eV on average (70% of their mean size), and too low in 16. Against seven measured activation energies of eliminations from silanes, halodisilanes and germanes in the gas, r²SCAN+rVV10 with zero-point terms was off by 0.18 eV on average (8%), and missed our mark on the changes between like reactions (0.28 eV off, or about 100% of their mean size). On those molecules ωB97M-V (7%) and CCSD(T) (5%) met our marks. The highest step of one atom's removal didn't predict the measured activation energies of eight whole etches of Si and SiO₂, and missed our mark. Three of those, all by halogens or their atoms, had a stage for which no path to a stable product was found, and the other five were off by 0.8 eV on average (about 80%). These checks, and any counts of repeated searches, are from calculations in our DFT code, another code. The quickest 26 of 28 steps that were searched afresh in both codes had the same sort of outcome, though in one a search found only a part of the path. Their r²SCAN+rVV10 barriers and other energies differed by a mean 0.018 eV (under 2%), and by at most 0.05 eV but for two reaction energies (0.13 and 0.28 eV), whose searches probably found different products. The other 2 weren't compared. RPBE has no dispersion term, so can put a state that dispersion binds, as it does a large adsorbed molecule, far too high. The methods' agreement is therefore also counted without it. A value “on a cluster” is a hybrid's on the slab, corrected to the named method on a cluster that is cut from it, and so isn't independent of that hybrid's."], "agreement": {"margin": 0.03, "all methods but CCSD(T) on a cluster and RPBE and ωB97M-V on a cluster": {"on_each_pair's_order": {"agree": 3, "disagree": 0}}, "all methods": {"on_each_pair's_order": {"agree": 2, "disagree": 1}}, "HSE06-D3(BJ) against r²SCAN+rVV10": {"on_each_pair's_order": {"agree": 3, "disagree": 0}, "mean_difference": 0.17, "mean_absolute_difference_as_percent_of_the_mean_size": 40.8}, "rev-vdW-DF2 against r²SCAN+rVV10": {"on_each_pair's_order": {"agree": 3, "disagree": 0}, "mean_difference": 0.06, "mean_absolute_difference_as_percent_of_the_mean_size": 14.4}, "RPBE against r²SCAN+rVV10": {"on_each_pair's_order": {"agree": 2, "disagree": 1}, "mean_difference": 0.57, "mean_absolute_difference_as_percent_of_the_mean_size": 136.8}, "ωB97M-V on a cluster against r²SCAN+rVV10": {"on_each_pair's_order": {"agree": 3, "disagree": 0}, "mean_difference": 0.17, "mean_absolute_difference_as_percent_of_the_mean_size": 40.8}, "CCSD(T) on a cluster against r²SCAN+rVV10": {"on_each_pair's_order": {"agree": 1, "disagree": 0}, "mean_difference": 0.31, "mean_absolute_difference_as_percent_of_the_mean_size": 75.6}}}, {"quantity": "the adsorption energy, in eV", "methods_and_checks": ["Plane-wave PAW DFT on slabs in VASP 6.6.1, with no zero-point terms. A learned potential proposed the structures, r²SCAN+rVV10 converged them, and any other method is a single point on those. Where 17 saddles from the same search were set against experiments, mostly for small molecules on silicon and metals, r²SCAN+rVV10's energy from the gas was off by 0.38 eV on average (70% of their mean size), and too low in 16. Against seven measured activation energies of eliminations from silanes, halodisilanes and germanes in the gas, r²SCAN+rVV10 with zero-point terms was off by 0.18 eV on average (8%), and missed our mark on the changes between like reactions (0.28 eV off, or about 100% of their mean size). On those molecules ωB97M-V (7%) and CCSD(T) (5%) met our marks. The highest step of one atom's removal didn't predict the measured activation energies of eight whole etches of Si and SiO₂, and missed our mark. Three of those, all by halogens or their atoms, had a stage for which no path to a stable product was found, and the other five were off by 0.8 eV on average (about 80%). These checks, and any counts of repeated searches, are from calculations in our DFT code, another code. The quickest 26 of 28 steps that were searched afresh in both codes had the same sort of outcome, though in one a search found only a part of the path. Their r²SCAN+rVV10 barriers and other energies differed by a mean 0.018 eV (under 2%), and by at most 0.05 eV but for two reaction energies (0.13 and 0.28 eV), whose searches probably found different products. The other 2 weren't compared. RPBE has no dispersion term, so can put a state that dispersion binds, as it does a large adsorbed molecule, far too high. The methods' agreement is therefore also counted without it. A value “on a cluster” is a hybrid's on the slab, corrected to the named method on a cluster that is cut from it, and so isn't independent of that hybrid's."], "agreement": {"margin": 0.03, "all methods but CCSD(T) on a cluster and RPBE and ωB97M-V on a cluster": {"on_each_pair's_order": {"agree": 2, "disagree": 0, "too_close_to_tell": 1}}, "all methods": {"on_each_pair's_order": {"agree": 0, "disagree": 1, "too_close_to_tell": 2}}, "HSE06-D3(BJ) against r²SCAN+rVV10": {"on_each_pair's_order": {"agree": 2, "disagree": 0, "too_close_to_tell": 1}, "mean_difference": 0.1, "mean_absolute_difference_as_percent_of_the_mean_size": 18.9}, "rev-vdW-DF2 against r²SCAN+rVV10": {"on_each_pair's_order": {"agree": 2, "disagree": 0, "too_close_to_tell": 1}, "mean_difference": 0.0733, "mean_absolute_difference_as_percent_of_the_mean_size": 13.8}, "RPBE against r²SCAN+rVV10": {"on_each_pair's_order": {"agree": 0, "disagree": 1, "too_close_to_tell": 2}, "mean_difference": 0.46, "mean_absolute_difference_as_percent_of_the_mean_size": 86.8}, "ωB97M-V on a cluster against r²SCAN+rVV10": {"on_each_pair's_order": {"agree": 1, "disagree": 0}, "mean_difference": 0.075, "mean_absolute_difference_as_percent_of_the_mean_size": 14.6}}}, {"quantity": "the reaction energy, in eV"}]}